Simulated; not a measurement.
{"material": "amorphous Al₇₅Mg₂₅ oxynitride with 20% N", "family": "silicate glasses and oxynitrides", "design": {"base": "Al", "second": "Mg", "second_percent": 25, "third": null, "third_percent": 0, "fourth": null, "fourth_percent": 0, "nitrogen": 20}, "nominal_atomic_percent": {"Al": 33.33, "Mg": 11.11, "N": 11.11, "O": 44.44}, "method": "One cell of this glass, which learned potentials quenched from the melt and DFT then relaxed. One cell's values scatter about the glass's. Springs kept the hot anions from pairing. So fast a quench leaves more disorder than a real glass has, and the composition may really crystallise or unmix. VASP then calculated the cells in r²SCAN+rVV10 at one k-point, without spin. A cell counts as relaxed if no force is over 0.15 eV/Å. A learned potential proposes how the ions follow a strain or a field, and directions in which it slides are pinned. That can leave one cell's modulus a fifth too high. The moduli are Voigt's averages, an upper bound. Neighbours are counted within 1.32 times the cation's usual distance to its three nearest anions, and their means are over the cations. The mean bond length averages each kind of bond's median. The formation energy is from the elements' crystals and molecules, whose runs had their own cutoff and k-meshes, with no correction. The electrons' responses are plain r²SCAN's. The spectrum is of independent electrons on a finer mesh, with the empty bands raised by HSE06's shift. Tauc's line is fitted where α is 30,000 to 200,000 per cm, and no gap is given where it ends well below the cells' lowest transitions. The index is at 633 nm, from ε∞ in a finite field, with that spectrum's dispersion.", "check_against_measurements": {"summary": "Against measurements on dense films and bulk glasses of oxides and oxynitrides, this method's mean error, and its root-mean-square error in a change, were: density 1% low and 5% (45 cases); Young's modulus 18% low and 21% (29 cases); index 1% high and 3% (34 cases); dielectric constant κ 3% low and 37% (76 cases); Tauc gap 13% low and 23% (31 cases, and 1 with no value). Over amorphous materials of all sorts, they were 1% high and 2% for 50 bond lengths, and 1% high and 13% for 53 coordination numbers. No formation energy or thermal conductivity was compared.", "properties": {"density": {"bar": "met", "least_change_taken_as_resolved": "12%"}, "Young's modulus": {"bar": "missed, with an error in a change of 21% (23% among films), against a bar of 11% and 64% for predicting no change", "least_change_taken_as_resolved": "26%"}, "refractive index": {"bar": "missed, with an error in a change of 4.1% among films, against a bar of 3.5% and 19% for predicting no change", "least_change_taken_as_resolved": "7%"}, "dielectric constant κ": {"bar": "missed, with an error in a change of 37% (45% among films), against a bar of 15% and 90% for predicting no change", "least_change_taken_as_resolved": "45%"}, "Tauc gap": {"bar": "missed, with an error in a change of 23%, against a bar of 9% and 39% for predicting no change", "least_change_taken_as_resolved": "26%"}, "mean bond length": {"bar": "missed, with an error in a change of 2.7% among films, against a bar of 2% and 22% for predicting no change", "least_change_taken_as_resolved": "4%"}, "mean coordination number": {"bar": "missed, with an error in a change of 13% (15% among films), against a bar of 10% and 69% for predicting no change", "least_change_taken_as_resolved": "17%"}}}, "atoms_in_the_cell": {"Al": 33, "Mg": 11, "N": 11, "O": 44}, "density_g_per_cm3": 3.05, "youngs_modulus_gpa": 172.295, "mean_coordination": 4.455, "mean_bond_length_angstrom": 1.881, "formation_energy_ev_per_atom": -2.733, "static_dielectric_constant": 9.656, "refractive_index": 1.76, "tauc_gap_ev": 4.434, "bulk_modulus_gpa": 132.803, "shear_modulus_gpa": 67.105, "electronic_dielectric_constant": 3.031, "hse06_gap_between_levels_at_gamma_ev": 4.108, "failures": [], "structure_from_the_learned_potential": {"cubic_cell_side_angstrom": 10.323, "positions_angstrom": {"Al": [[3.586, 3.28, 6.292], [0.428, 2.407, 8.591], [8.681, 0.853, 0.046], [3.028, 0.874, 8.832], [7.428, 3.493, 9.018], [2.55, 7.352, 9.702], [2.328, 4.228, 3.775], [8.791, 6.264, 5.957], [8.005, 8.409, 0.177], [6.858, 9.987, 2.699], [1.309, 1.365, 1.0], [4.211, 0.413, 6.604], [7.938, 2.436, 4.337], [9.259, 4.657, 3.591], [4.791, 4.443, 1.436], [0.586, 2.365, 5.306], [9.998, 9.758, 4.836], [3.879, 9.879, 1.092], [6.514, 3.854, 6.006], [7.786, 5.606, 0.813], [2.417, 0.91, 3.653], [9.108, 7.723, 2.869], [2.196, 4.249, 10.116], [5.636, 7.462, 0.773], [9.107, 8.976, 7.554], [3.994, 6.427, 6.475], [3.866, 6.449, 3.706], [2.04, 8.534, 6.785], [0.553, 9.588, 9.393], [7.035, 6.293, 8.144], [5.684, 1.532, 0.867], [4.809, 3.186, 8.75], [4.299, 9.095, 4.342]], "Mg": [[9.666, 3.154, 0.807], [6.921, 0.197, 5.515], [4.867, 2.037, 3.661], [8.672, 1.465, 7.248], [1.824, 8.572, 2.031], [0.458, 5.926, 1.549], [0.879, 6.679, 4.561], [6.689, 5.803, 3.595], [1.606, 5.126, 7.126], [6.268, 7.875, 5.893], [5.05, 8.639, 8.493]], "N": [[8.635, 6.43, 4.093], [8.783, 10.09, 6.181], [8.915, 2.341, 9.216], [2.319, 0.16, 1.957], [3.812, 0.472, 4.808], [7.804, 5.195, 9.405], [1.322, 0.975, 9.459], [4.091, 8.217, 0.105], [3.84, 2.013, 7.626], [8.979, 9.566, 9.463], [6.058, 5.826, 1.555]], "O": [[3.637, 4.801, 7.16], [5.331, 2.881, 1.961], [7.267, 0.696, 1.044], [1.359, 8.456, 0.08], [5.442, 6.938, 7.465], [2.783, 2.584, 3.305], [9.611, 2.975, 4.259], [7.413, 5.333, 6.485], [6.984, 1.15, 3.741], [8.861, 7.114, 1.104], [5.721, 9.844, 6.958], [2.542, 7.064, 7.86], [6.695, 7.69, 9.545], [0.955, 8.554, 5.288], [0.738, 4.918, 3.321], [6.128, 2.562, 9.813], [3.963, 4.075, 10.115], [3.573, 5.066, 2.627], [5.133, 0.202, 2.161], [0.528, 7.465, 2.752], [8.872, 9.378, 3.386], [4.228, 0.78, 10.15], [4.978, 3.327, 5.217], [3.125, 9.772, 7.736], [6.861, 8.543, 1.593], [0.119, 2.108, 6.924], [6.11, 9.052, 4.289], [1.318, 3.182, 0.874], [3.657, 8.149, 5.796], [1.34, 3.901, 8.633], [7.375, 4.059, 4.098], [0.551, 8.871, 7.794], [0.833, 0.812, 4.498], [2.689, 5.868, 4.889], [0.096, 5.818, 6.193], [1.893, 5.912, 0.207], [9.884, 1.268, 1.28], [1.965, 3.46, 5.513], [7.441, 2.287, 6.034], [3.608, 8.064, 3.035], [6.128, 3.757, 7.754], [5.263, 6.379, 4.8], [8.153, 7.517, 7.158], [8.965, 4.623, 1.778]]}}, "structure_relaxed_by_dft": {"cubic_cell_side_angstrom": 10.315, "positions_angstrom": {"Al": [[3.578, 3.288, 6.288], [0.427, 2.415, 8.59], [8.674, 0.856, 0.044], [3.022, 0.871, 8.827], [7.428, 3.489, 9.003], [2.542, 7.352, 9.697], [2.323, 4.224, 3.768], [8.785, 6.255, 5.952], [7.991, 8.411, 0.171], [6.861, 9.976, 2.7], [1.314, 1.366, 1.012], [4.206, 0.417, 6.603], [7.928, 2.433, 4.333], [9.247, 4.652, 3.595], [4.79, 4.434, 1.436], [0.582, 2.368, 5.308], [9.991, 9.75, 4.824], [3.872, 9.875, 1.099], [6.504, 3.853, 5.995], [7.78, 5.605, 0.804], [2.414, 0.909, 3.657], [9.103, 7.719, 2.865], [2.199, 4.249, 10.114], [5.622, 7.461, 0.776], [9.105, 8.965, 7.537], [4.012, 6.418, 6.446], [3.863, 6.436, 3.691], [2.039, 8.522, 6.779], [0.546, 9.584, 9.386], [7.03, 6.282, 8.134], [5.686, 1.521, 0.868], [4.808, 3.169, 8.745], [4.299, 9.084, 4.349]], "Mg": [[9.656, 3.144, 0.83], [6.909, 0.201, 5.511], [4.86, 2.034, 3.648], [8.659, 1.452, 7.246], [1.83, 8.555, 2.031], [0.452, 5.922, 1.542], [0.879, 6.668, 4.554], [6.683, 5.8, 3.593], [1.611, 5.159, 7.147], [6.289, 7.882, 5.901], [5.049, 8.63, 8.488]], "N": [[8.63, 6.428, 4.092], [8.77, 10.074, 6.164], [8.914, 2.345, 9.213], [2.318, 0.158, 1.965], [3.813, 0.475, 4.81], [7.818, 5.19, 9.39], [1.316, 0.979, 9.454], [4.079, 8.219, 0.106], [3.827, 2.012, 7.62], [8.963, 9.565, 9.438], [6.054, 5.82, 1.55]], "O": [[3.632, 4.811, 7.146], [5.346, 2.878, 1.954], [7.269, 0.692, 1.046], [1.347, 8.451, 0.083], [5.444, 6.936, 7.454], [2.78, 2.583, 3.293], [9.6, 2.976, 4.265], [7.406, 5.326, 6.473], [6.976, 1.146, 3.738], [8.848, 7.115, 1.103], [5.719, 9.845, 6.962], [2.528, 7.062, 7.862], [6.684, 7.677, 9.537], [0.953, 8.542, 5.284], [0.733, 4.911, 3.314], [6.135, 2.534, 9.789], [3.965, 4.059, 10.108], [3.567, 5.057, 2.616], [5.133, 0.204, 2.158], [0.529, 7.454, 2.749], [8.863, 9.375, 3.372], [4.226, 0.782, 10.143], [4.966, 3.324, 5.21], [3.12, 9.766, 7.728], [6.847, 8.539, 1.59], [0.11, 2.109, 6.924], [6.109, 9.042, 4.289], [1.315, 3.185, 0.876], [3.652, 8.138, 5.796], [1.35, 3.902, 8.627], [7.362, 4.058, 4.098], [0.553, 8.868, 7.786], [0.83, 0.815, 4.501], [2.688, 5.856, 4.874], [0.098, 5.804, 6.184], [1.898, 5.909, 0.212], [9.881, 1.257, 1.277], [1.966, 3.453, 5.506], [7.43, 2.283, 6.031], [3.607, 8.057, 3.04], [6.116, 3.757, 7.746], [5.256, 6.371, 4.799], [8.148, 7.507, 7.15], [8.942, 4.62, 1.782]]}}, "run_times": ["melt and quench on the learned potential PET-MAD-S 1.6 (with VASP's single points, to correct its pressure), 6 runs (99 atoms): 5,560 to 6,271 s each on 4 vCPUs (AMD EPYC).", "r²SCAN+rVV10 relaxation in VASP, 6 runs (99 atoms): 183 to 507 s each on 16 vCPUs (AMD EPYC, Intel Xeon).", "r²SCAN response to a field in VASP, 4 runs (99 atoms): 378 to 723 s each on 16 vCPUs (AMD EPYC, Intel Xeon).", "r²SCAN+rVV10 force constants in VASP, 4 runs (99 atoms): 348 to 700 s each on 16 vCPUs (AMD EPYC, Intel Xeon).", "r²SCAN+rVV10 elastic constants in VASP, 6 runs (99 atoms): 611 to 1,126 s each on 16 vCPUs (AMD EPYC, Intel Xeon).", "HSE06 levels in VASP, 4 runs (99 atoms): 101 to 177 s each on 16 vCPUs (AMD EPYC, Intel Xeon).", "r²SCAN optical spectrum in VASP, 4 runs (99 atoms): 308 to 391 s each on 16 vCPUs (AMD EPYC, Intel Xeon)."]}